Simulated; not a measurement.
{"formula": "Cs2YGaBr6", "space_group": "P2_1/c", "property": "refractive index and optical absorption", "method": {"name": "r²SCAN+rVV10 by independent particles, moved to HSE06's gap, without excitons, local fields, phonons or spin–orbit coupling", "program": "dft", "known_error": "In our tests on 54 crystals with direct gaps over 1.2 eV, it missed the refractive index measured below the gap by 3% on average, while Abbe numbers were about a quarter too high, and absorption near the edge was often only half the measured."}, "notes": ["The onsets share the error of HSE06's gap. In our tests on 31 oxides and halides of Zn, Cd, Ga, In, Ge, Sn or Sb, HSE06's gap was nearly always narrower than the measured one, by 0.55 eV on average.", "Coordinates of k are in the reciprocal axes of the conventional cell.", "The remaining notes are on the crystal's structure and ground state.", "The gap of a halide in r²SCAN+rVV10 is typically 25 to 35% too narrow, by our tests."], "structure": {"cell": {"a": 7.981, "b": 8.085, "c": 13.947, "beta": 124.41}, "sites": [["Cs", "4e", 0.2627, 0.0454, 0.7504], ["Y", "2a", 0, 0, 0], ["Ga", "2d", 0.5, 0, 0.5], ["Br", "4e", 0.1885, -0.0026, 0.2398], ["Br", "4e", 0.2179, 0.7169, 0.0221], ["Br", "4e", 0.311, 0.1971, 0.0281]], "relaxed_in": "r²SCAN+rVV10", "starting_structure": "a calculated one from the Alexandria database"}, "values": {"refractive_index_at_long_wavelengths": 1.87, "electronic_permittivity": 3.51, "refractive_index_at_589_nm": 1.93, "birefringence_at_long_wavelengths": 0.004, "birefringence_at_589_nm": 0.004, "abbe_number": 20, "onset_of_direct_absorption_at_1_per_μm_eV": 4.03, "onset_above_band_gap_eV": 0.06, "onset_of_direct_absorption_at_10_per_μm_eV": 4.25, "direct_absorption_at_589_nm_per_μm": 0, "efficiency_of_an_ideal_solar_cell_0.5_μm_thick_by_direct_absorption_percent": 0.0}, "ground_state": {"method": "r²SCAN+rVV10", "program": "dft", "energy_above_hull_meV_per_atom": 53, "magnetic_order": "none"}, "notes_on_the_results": {"notes": ["Every transition is moved up by 0.56 eV, which makes the least direct gap 3.99 eV, as in HSE06. That is also its band gap, to within 0.02 eV.", "The transition across r²SCAN+rVV10's least direct gap, at the zone-boundary point k = (0.5, 0, 0), is weak: its Kane energy 2|p|²/m is 0.89 eV, as a mean over polarisations. Several states lie at each end, and the Kane energy is summed over those at one end. The first transition at that point whose mean Kane energy is 1 eV or more lies 0.09 eV higher.", "The polarisations' onsets lie close together: their spread, from where one reaches 1 per μm to where all do, is 0.03 eV.", "Up to 11 eV, the mean ε₂, smoothed by 0.1 eV, has peaks of 1.8 at 4.5 eV, 4.6 at 5.8 eV and 3.6 at 8.1 eV."]}, "run_times": {"this_property": ["HSE06 single point with band energies (20 atoms, 8 k-points, bands at 6 k-points): 21 s on 32 vCPUs (Intel Xeon).", "r²SCAN+rVV10 single point with independent-particle optics (20 atoms, 24 k-points, 12-point k-mesh for the optics, 219 bands, k·p interpolation between the k-points): 44 s on 16 vCPUs (Intel Xeon).", "r²SCAN+rVV10 single point with independent-particle optics (20 atoms, 24 k-points, 1 k-point for the optics, 60 empty bands): 25 s on 16 vCPUs (Intel Xeon).", "Together these used 30 vCPU-minutes."]}}